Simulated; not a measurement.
{"formula": "Pd6Cu5Ge", "space_group": "Immm", "property": "plasma frequency and Fermi velocity", "method": {"name": "r²SCAN", "program": "The DFT code and BoltzTraP2 26.3.1", "known_error": "In our tests on 28 metals, its plasma frequencies missed the measured ones by 13% in the median and were mostly too high, most of all in the magnets Fe and FeSn, at 1.7 and 2.6 times the measured."}, "notes": ["BoltzTraP2 interpolated the bands from 578 irreducible k-points. The sums over the Fermi surface are at 300 K, without spin–orbit coupling. The plasma frequency is Drude's, unscreened. All electrons are taken to have one mean free path λ, which isn't calculated. Correlations that make electrons heavier are left out."], "structure": {"cell": {"a": 4.231, "b": 6, "c": 12.656}, "sites": [["Pd", "4g", 0, 0.2578, 0], ["Pd", "8l", 0, 0.2447, 0.3373], ["Cu", "2b", 0, 0.5, 0.5], ["Cu", "4i", 0, 0, 0.1669], ["Cu", "4j", 0.5, 0, 0.3241], ["Ge", "2c", 0.5, 0.5, 0]], "relaxed_in": "r²SCAN", "starting_structure": "a calculated one from the Alexandria database"}, "values": {"plasma_frequency_eV": 4.86, "rms_fermi_velocity_1e5_m_per_s": 7.25, "resistivity_times_mean_free_path_1e-16_ohm_m2": 15.8, "lowest_plasma_frequency_eV": 4.67, "highest_plasma_frequency_eV": 4.98, "resistivity_times_mean_free_path_along_best_axis_1e-16_ohm_m2": 15.3, "resistivity_times_mean_free_path_along_worst_axis_1e-16_ohm_m2": 16.4}, "ground_state": {"method": "r²SCAN", "program": "dft", "energy_above_hull_meV_per_atom": 0, "magnetic_order": "none"}, "notes_on_the_results": {"notes": ["The plasma frequency is 4.98 eV along c, 4.93 along b and 4.67 along a, with a root mean square of 4.86. On their own k-mesh, these sums have 0.23 states per eV and atom at the Fermi level.", "The resistivity times λ is 15.3 × 10⁻¹⁶ Ω m² along b, 15.8 along c and 16.4 along a, with a harmonic mean of 15.8."]}, "run_times": {"this_property": ["r²SCAN single point with band energies, 5 runs (12 atoms, 320 k-points): from 26 s (bands at 221 k-points) to 57 s (bands at 320 k-points) on 16 vCPUs (Intel Xeon), summing to 3.5 min.", "BoltzTraP2, band interpolation and Boltzmann transport, 3 runs (12 atoms, 5 bands): from 6 s (93 irreducible k-points) to 7 s (578 irreducible k-points) on 4 vCPUs (AMD EPYC), summing to 20 s.", "Together these used 58 vCPU-minutes."]}}